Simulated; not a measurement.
{"formula": "Ca2P2O7", "space_group": "P2_1/c", "property": "electronic permittivity and Born charges", "method": {"name": "HSE06 perturbation theory, with the ions held, on the structure from r²SCAN", "program": "dft", "known_error": "In our tests of HSE06 on 19 crystals without moments, the electronic permittivity was typically 2% from the measured one, and at worst 35% too low."}, "notes": ["The indices and the reflectance, at normal incidence, hold well below the gap and above the vibrations, and the polarisability is by Clausius and Mossotti's relation. A single permittivity is a mean over directions, and the single index and the reflectance follow from the mean electronic permittivity. The principal indices are listed lowest first, and the birefringence is their spread.", "Tensors have x along a and y in the plane of a and b, and a Born tensor is that of the atom at its site's listed position, with a row for each direction of the field. An element's sites are numbered in the structure's order.", "The structure's stability wasn't tested in HSE06.", "The remaining notes are on the crystal's structure and ground state.", "A real form can lie above another if it is made at high pressure or temperature. DFT can also misrank two forms, as r²SCAN puts rutile above anatase, and hcp Co above bcc.", "The gap in r²SCAN is typically 20 to 30% too narrow, by our tests."], "caution": "The crystal's structure or ground state is in some doubt; see the notes after the results.", "structure": {"cell": {"a": 5.332, "b": 8.487, "c": 13.751, "beta": 112.95}, "sites": [["Ca", "4e", 0.0204, 0.1859, 0.2643], ["Ca", "4e", 0.3514, 0.1123, 0.5904], ["P", "4e", 0.2996, 0.7353, 0.027], ["P", "4e", 0.4062, 0.5119, 0.6807], ["O", "4e", 0.0746, 0.6579, 0.0522], ["O", "4e", 0.2471, 0.7411, 0.911], ["O", "4e", 0.2503, 0.5994, 0.7358], ["O", "4e", 0.2874, 0.0313, 0.7571], ["O", "4e", 0.3104, 0.1567, 0.163], ["O", "4e", 0.3336, 0.5855, 0.5653], ["O", "4e", 0.432, 0.1456, 0.4153]], "relaxed_in": "r²SCAN", "starting_structure": "a calculated one from the Materials Project"}, "values": {"electronic_permittivity": 2.55, "refractive_index": 1.6, "principal_refractive_indices": [1.586, 1.601, 1.602], "birefringence": 0.015, "reflectance_below_the_gap": 0.053, "electronic_polarisability_Å3_per_formula_unit": 11.6, "electronic_permittivity_tensor": [[2.52, 0, -0.02], [0, 2.57, 0], [-0.02, 0, 2.56]], "born_charges_e": [{"site": "Ca1", "mean": 2.53, "tensor": [[2.76, -0.08, 0], [-0.16, 2.32, 0.02], [0.08, -0.03, 2.49]]}, {"site": "Ca2", "mean": 2.39, "tensor": [[2.25, 0.02, 0.07], [-0.07, 2.52, 0.08], [-0.06, 0.04, 2.41]]}, {"site": "P1", "mean": 3.35, "tensor": [[3.18, -0.12, -0.16], [-0.04, 3.43, -0.06], [-0.05, 0.52, 3.42]]}, {"site": "P2", "mean": 3.39, "tensor": [[3.11, 0.08, -0.03], [0.15, 3.64, -0.47], [-0.05, 0.04, 3.42]]}, {"site": "O1", "mean": -1.62, "tensor": [[-2.05, -0.33, 0.03], [-0.36, -1.42, 0.09], [-0.03, -0.03, -1.4]]}, {"site": "O2", "mean": -1.64, "tensor": [[-1.43, 0.12, 0.22], [0.13, -1.12, 0.15], [0.24, 0.11, -2.39]]}, {"site": "O3", "mean": -1.66, "tensor": [[-1.82, 0.44, 0.25], [0.37, -1.67, -0.13], [0.32, -0.25, -1.5]]}, {"site": "O4", "mean": -1.64, "tensor": [[-1.98, -0.03, -0.32], [-0.1, -1.44, -0.01], [-0.38, 0.1, -1.51]]}, {"site": "O5", "mean": -1.68, "tensor": [[-1.35, 0.2, 0.08], [0.25, -2.47, 0.29], [0.08, 0.31, -1.23]]}, {"site": "O6", "mean": -1.72, "tensor": [[-0.87, -0.15, 0.2], [-0.13, -2.25, 1.05], [0.17, 1.08, -2.03]]}, {"site": "O7", "mean": -1.68, "tensor": [[-1.82, -0.28, -0.34], [-0.29, -1.55, -0.24], [-0.32, -0.11, -1.68]]}]}, "measured": ["Measured: refractive index 1.605 (α, single crystal, at 589 nm, greatest principal value).", "Measured: refractive index 1.584 (α, at 589 nm, least principal value)."], "ground_state": {"method": "r²SCAN", "program": "dft", "energy_above_hull_meV_per_atom": 6, "magnetic_order": "none"}, "notes_on_the_results": {"notes": ["The remaining notes are on the crystal's structure and ground state.", "The crystal lies 6 meV per atom above another structure of this formula, in space group P4_1."]}, "run_times": {"this_property": ["HSE06 single point (44 atoms, 6 k-points): 26 s on 16 vCPUs (AMD EPYC).", "HSE06 DFPT permittivity and Born charges with their ground state (44 atoms, 6 k-points, further k-points of its own for the field's response): 3.1 min on 16 vCPUs (AMD EPYC).", "Together these used 56 vCPU-minutes."]}}